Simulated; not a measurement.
{"formula": "RbSrHgCl5", "space_group": "C2/c", "property": "relaxed structure and formation energy", "method": {"name": "r²SCAN+rVV10", "program": "dft"}, "notes": ["A learned potential took the relaxation's first steps, and DFT finished it. No distortion of lower symmetry was looked for, except any that an order of spins or orbitals brings, so the crystal may be unstable against one.", "The values with spin–orbit coupling rest on a further run, with no atom moved. All the others leave it out.", "The hull is built from a list of measured and predicted phases of these elements, in the same method. Most of those were relaxed by a learned potential and then loosely by DFT, which in a few left the potential's cell as it was.", "A label such as Cl1 counts that element's sites, in the structure's order.", "The formation energy is relative to bcc Rb, fcc Sr (ferromagnetic in r²SCAN+rVV10, unlike the real metal; the moments lower that metal by about 8 meV per Sr atom), solid Hg and Cl₂ molecules.", "Our list of phases has no other structure of this formula, so none was compared.", "The gap of a halide in r²SCAN+rVV10 is typically 25 to 35% too narrow, by our tests."], "structure": {"cell": {"a": 9.036, "b": 12.49, "c": 10.007, "beta": 111.28}, "sites": [["Rb", "4e", 0, 0.3502, 0.25], ["Sr", "4a", 0, 0, 0], ["Hg", "4e", 0, 0.6797, 0.25], ["Cl", "4e", 0, 0.0959, 0.25], ["Cl", "8f", 0.1248, 0.2103, 0.6105], ["Cl", "8f", 0.1729, 0.4374, 0.9537]], "relaxed_in": "r²SCAN+rVV10", "before_relaxation": {"source": "a calculated one from the Alexandria database", "space_group": "C2/c", "cell": {"a": 9.469, "b": 12.788, "c": 10.428, "beta": 113.45}, "sites": [["Rb", "4e", 0, 0.34, 0.25], ["Sr", "4a", 0, 0, 0], ["Hg", "4e", 0, 0.6822, 0.25], ["Cl", "4e", 0, 0.086, 0.25], ["Cl", "8f", 0.117, 0.2094, 0.6132], ["Cl", "8f", 0.1767, 0.4438, 0.9366]]}}, "values": {"formation_energy_eV_per_atom": -1.936, "energy_above_hull_meV_per_atom": 85, "cohesive_energy_eV_per_atom": 3.2, "band_gap_eV": 3.5, "gap_is_direct": true, "least_direct_gap_eV": 3.5, "density_g_per_cm3": 3.48, "volume_Å3_per_atom": 32.89, "magnetic_order": "none", "formation_energy_with_spin_orbit_eV_per_atom": -1.934, "band_gap_with_spin_orbit_eV": 3.48, "least_direct_gap_with_spin_orbit_eV": 3.48, "dimensions_of_bonding": 3, "is_polar": false, "nearest_neighbours_Å": {"Hg–Cl": 2.5, "Sr–Cl": 2.77, "Rb–Cl": 3.18}, "neighbours": {"Rb": "9 Cl (5 at 3.18 to 3.37 and 4 at 3.79 to 3.97 Å)", "Sr": "6 Cl (2 at 2.77, 2 at 2.91 and 2 at 2.93 Å) [SrCl₆ octahedron, angles 80 to 100°]", "Hg": "4 Cl (2 at 2.50 and 2 at 2.53 Å) [HgCl₄ tetrahedron, angles 98 to 120°]", "Cl1": "2 Sr at 2.77 Å (129° apart) and 1 Rb at 3.18 Å", "Cl2": "1 Hg at 2.50 Å, 1 Sr at 2.91 Å and 2 Rb at 3.25 and 3.79 Å", "Cl3": "1 Hg at 2.53 Å, 1 Sr at 2.93 Å and 2 Rb at 3.37 and 3.97 Å"}, "lowest_mixture_of_other_formulas": [{"formula": "RbHgCl3", "space_group": "Pnma", "share_of_atoms": 0.625, "formation_energy_eV_per_atom": -1.474, "structure_is_by_analogy": true}, {"formula": "SrCl2", "space_group": "Pnma", "share_of_atoms": 0.375, "formation_energy_eV_per_atom": -2.932, "structure_is_by_analogy": true}], "energy_above_that_mixture_meV_per_atom": 85}, "notes_on_the_results": {"notes": ["Through its 6 Cl, Sr shares corners with 2 Sr (Sr–Cl–Sr 129°) and 4 Hg. Through its 4 Cl, Hg shares corners with 4 Sr. That count leaves out Rb.", "The SrCl₂ in the mixture lies 9 meV per atom below a measured form, which is in space group Fm-3m (COD 1541509).", "No moments survive from a start with parallel spins.", "The band gap is direct, at Γ."], "on_the_method": {"known_error": "On compounds with a large volume per atom in our tests, it missed measured formation enthalpies by 0.06 eV per atom and volumes by 1.7% on average. Its competing phases and elements may have used any of our builds. Put on one zero, their energies agreed within 0.13 meV per atom in nine of ten, but about one magnetic run in fifty ended in another state."}}, "run_times": {"relaxation_and_ground_state": ["The learned potential PET-MAD, first guess at the structure, which DFT may not use (16 atoms): 21 s on 4 vCPUs (Intel Xeon).", "r²SCAN+rVV10 single point, 2 runs (16 atoms): 6 s (3×3×3 k-mesh, spin-polarised) and 6 s (84 k-points) on 16 vCPUs (AMD EPYC).", "r²SCAN+rVV10 single point (16 atoms, 16 k-points): 10 s on 4 vCPUs (Intel Xeon).", "r²SCAN+rVV10 relaxation (16 atoms, 3×3×3 k-mesh, 5 steps): 11 s on 16 vCPUs (Intel Xeon).", "r²SCAN+rVV10 single point with band energies (16 atoms, 3×3×3 k-mesh, bands at 51 k-points): 10 s on 16 vCPUs (AMD EPYC).", "r²SCAN+rVV10 single point with band energies (16 atoms, 3×3×3 k-mesh, bands at 5 k-points): 17 s on 4 vCPUs (Intel Xeon).", "r²SCAN+rVV10+SOC single point with band energies (16 atoms, 16 k-points, bands at 10 k-points): 13 s on 16 vCPUs (Intel Xeon).", "Together these used 15 vCPU-minutes."]}}